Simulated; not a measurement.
{"material": "amorphous Si₅₆Al₃₆Mg₈ oxide", "family": "silicate glasses and oxynitrides", "design": {"base": "Si", "second": "Al", "second_percent": 36, "third": "Mg", "third_percent": 8, "fourth": null, "fourth_percent": 0, "nitrogen": 0}, "nominal_atomic_percent": {"Al": 13.14, "Mg": 2.92, "O": 63.5, "Si": 20.44}, "method": "One cell of this glass, which learned potentials quenched from the melt and DFT then relaxed. One cell's values scatter about the glass's. Springs kept the hot anions from pairing. So fast a quench leaves more disorder than a real glass has, and the composition may really crystallise or unmix. VASP then calculated the cells in r²SCAN+rVV10 at one k-point, without spin. A cell counts as relaxed if no force is over 0.15 eV/Å. A learned potential proposes how the ions follow a strain or a field, and directions in which it slides are pinned. That can leave one cell's modulus a fifth too high. The moduli are Voigt's averages, an upper bound. Neighbours are counted within 1.32 times the cation's usual distance to its three nearest anions, and their means are over the cations. The mean bond length averages each kind of bond's median. The formation energy is from the elements' crystals and molecules, whose runs had their own cutoff and k-meshes, with no correction. The electrons' responses are plain r²SCAN's. The spectrum is of independent electrons on a finer mesh, with the empty bands raised by HSE06's shift. Tauc's line is fitted where α is 30,000 to 200,000 per cm, and no gap is given where it ends well below the cells' lowest transitions. The index is at 633 nm, from ε∞ in a finite field, with that spectrum's dispersion.", "check_against_measurements": {"summary": "Against measurements on dense films and bulk glasses of oxides and oxynitrides, this method's mean error, and its root-mean-square error in a change, were: density 1% low and 5% (45 cases); Young's modulus 18% low and 21% (29 cases); index 1% high and 3% (34 cases); dielectric constant κ 3% low and 37% (76 cases); Tauc gap 13% low and 23% (31 cases, and 1 with no value). Over amorphous materials of all sorts, they were 1% high and 2% for 50 bond lengths, and 1% high and 13% for 53 coordination numbers. No formation energy or thermal conductivity was compared.", "properties": {"density": {"bar": "met", "least_change_taken_as_resolved": "12%"}, "Young's modulus": {"bar": "missed, with an error in a change of 21% (23% among films), against a bar of 11% and 64% for predicting no change", "least_change_taken_as_resolved": "26%"}, "refractive index": {"bar": "missed, with an error in a change of 4.1% among films, against a bar of 3.5% and 19% for predicting no change", "least_change_taken_as_resolved": "7%"}, "dielectric constant κ": {"bar": "missed, with an error in a change of 37% (45% among films), against a bar of 15% and 90% for predicting no change", "least_change_taken_as_resolved": "57%"}, "Tauc gap": {"bar": "missed, with an error in a change of 23%, against a bar of 9% and 39% for predicting no change", "least_change_taken_as_resolved": "26%"}, "mean bond length": {"bar": "missed, with an error in a change of 2.7% among films, against a bar of 2% and 22% for predicting no change", "least_change_taken_as_resolved": "4%"}, "mean coordination number": {"bar": "missed, with an error in a change of 13% (15% among films), against a bar of 10% and 69% for predicting no change", "least_change_taken_as_resolved": "17%"}}}, "atoms_in_the_cell": {"Al": 14, "Mg": 3, "O": 66, "Si": 21}, "density_g_per_cm3": 2.382, "youngs_modulus_gpa": 70.818, "mean_coordination": 4.184, "mean_bond_length_angstrom": 1.72, "formation_energy_ev_per_atom": -3.019, "static_dielectric_constant": 5.305, "refractive_index": 1.505, "tauc_gap_ev": 6.214, "bulk_modulus_gpa": 41.686, "shear_modulus_gpa": 29.099, "electronic_dielectric_constant": 2.238, "hse06_gap_between_levels_at_gamma_ev": 5.537, "failures": [], "structure_from_the_learned_potential": {"cubic_cell_side_angstrom": 11.35, "positions_angstrom": {"Al": [[4.308, 1.187, 9.087], [3.875, 10.508, 4.171], [5.855, 6.065, 1.672], [6.947, 7.513, 10.902], [0.243, 2.158, 11.219], [7.067, 2.382, 7.775], [9.927, 3.097, 8.52], [3.034, 6.672, 8.154], [4.167, 5.94, 3.971], [10.185, 5.841, 3.99], [9.47, 4.601, 6.181], [8.683, 8.28, 8.405], [7.793, 5.248, 8.962], [0.35, 6.942, 6.64]], "Mg": [[5.805, 4.152, 10.88], [6.413, 10.595, 8.676], [2.67, 10.19, 7.523]], "O": [[5.413, 2.585, 4.389], [8.521, 5.541, 4.873], [9.931, 6.925, 2.677], [1.45, 3.286, 6.584], [2.666, 4.106, 8.825], [3.699, 7.241, 4.97], [7.398, 2.755, 6.105], [6.33, 5.418, 6.187], [9.189, 8.04, 6.704], [7.781, 6.978, 9.214], [3.585, 4.459, 4.59], [3.026, 9.853, 5.591], [4.37, 2.662, 10.103], [4.327, 9.254, 3.057], [10.757, 5.784, 5.711], [10.195, 2.99, 10.423], [5.425, 10.993, 4.861], [7.993, 10.16, 5.243], [0.073, 1.456, 7.911], [8.507, 7.551, 0.396], [2.607, 0.696, 8.511], [1.609, 4.708, 1.917], [5.964, 5.993, 3.693], [8.537, 2.06, 8.56], [1.176, 7.933, 5.493], [2.457, 6.799, 9.725], [5.974, 6.074, 11.187], [7.333, 9.288, 7.624], [8.983, 4.7, 7.842], [3.413, 8.936, 10.867], [0.801, 8.698, 10.534], [10.202, 2.981, 6.34], [7.823, 5.585, 1.975], [2.587, 0.153, 3.516], [6.047, 7.878, 1.504], [9.769, 9.268, 9.331], [3.03, 8.244, 7.38], [6.129, 8.949, 10.172], [0.079, 7.702, 8.164], [8.494, 3.1, 1.194], [11.244, 2.638, 1.468], [7.52, 0.992, 4.039], [5.973, 4.071, 1.524], [0.409, 0.638, 10.366], [1.563, 2.641, 3.43], [3.175, 1.842, 5.336], [7.678, 3.491, 3.611], [6.885, 10.023, 2.863], [1.813, 2.744, 10.888], [9.943, 5.275, 0.53], [4.013, 5.945, 2.187], [0.691, 1.101, 5.322], [7.942, 4.343, 10.436], [1.72, 5.825, 7.23], [3.462, 4.744, 11.336], [4.656, 10.881, 9.651], [7.027, 7.77, 5.255], [10.835, 4.345, 3.444], [5.244, 10.312, 0.859], [0.838, 10.252, 8.423], [4.596, 3.475, 6.774], [6.405, 4.135, 8.445], [4.568, 5.937, 8.007], [0.018, 4.166, 8.536], [5.844, 1.157, 8.179], [2.089, 7.02, 0.854]], "Si": [[9.137, 6.463, 1.357], [0.982, 0.493, 8.902], [2.737, 5.585, 1.217], [4.813, 9.714, 10.791], [6.994, 6.192, 4.944], [0.263, 2.192, 6.42], [7.47, 3.95, 2.107], [5.368, 4.784, 7.314], [0.591, 3.587, 2.555], [7.899, 8.833, 6.121], [4.146, 3.114, 5.23], [1.412, 4.327, 7.824], [2.996, 3.568, 10.311], [6.903, 10.864, 4.245], [9.223, 3.914, 11.345], [1.988, 1.383, 4.313], [6.996, 2.405, 4.593], [2.175, 7.879, 10.838], [2.732, 8.244, 5.722], [11.334, 8.952, 9.152], [5.619, 9.319, 2.124]]}}, "structure_relaxed_by_dft": {"cubic_cell_side_angstrom": 11.348, "positions_angstrom": {"Al": [[4.311, 1.195, 9.082], [3.873, 10.504, 4.158], [5.855, 6.046, 1.668], [6.933, 7.506, 10.908], [0.242, 2.145, 11.216], [7.071, 2.381, 7.782], [9.928, 3.102, 8.519], [3.041, 6.679, 8.146], [4.169, 5.936, 3.963], [10.184, 5.849, 3.995], [9.466, 4.605, 6.184], [8.67, 8.278, 8.41], [7.789, 5.246, 8.965], [0.354, 6.938, 6.638]], "Mg": [[5.799, 4.139, 10.872], [6.415, 10.599, 8.695], [2.652, 10.197, 7.488]], "O": [[5.413, 2.59, 4.391], [8.519, 5.547, 4.869], [9.934, 6.93, 2.678], [1.455, 3.287, 6.579], [2.671, 4.12, 8.817], [3.695, 7.233, 4.967], [7.397, 2.747, 6.11], [6.331, 5.396, 6.178], [9.173, 8.031, 6.71], [7.771, 6.975, 9.216], [3.585, 4.459, 4.591], [3.014, 9.852, 5.568], [4.375, 2.671, 10.097], [4.332, 9.229, 3.068], [10.748, 5.79, 5.717], [10.204, 2.991, 10.415], [5.422, 10.983, 4.854], [7.994, 10.16, 5.256], [0.089, 1.461, 7.913], [8.501, 7.55, 0.387], [2.616, 0.684, 8.513], [1.61, 4.711, 1.924], [5.963, 5.989, 3.684], [8.544, 2.058, 8.56], [1.167, 7.931, 5.483], [2.483, 6.825, 9.722], [5.969, 6.059, 11.179], [7.312, 9.282, 7.633], [8.974, 4.695, 7.843], [3.405, 8.964, 10.887], [0.797, 8.702, 10.53], [10.204, 2.989, 6.338], [7.821, 5.584, 1.968], [2.601, 0.16, 3.496], [6.047, 7.861, 1.493], [9.761, 9.274, 9.322], [3.021, 8.251, 7.366], [6.119, 8.949, 10.184], [0.081, 7.702, 8.157], [8.511, 3.102, 1.2], [11.25, 2.648, 1.463], [7.51, 0.991, 4.027], [5.978, 4.068, 1.521], [0.407, 0.622, 10.372], [1.559, 2.646, 3.44], [3.174, 1.833, 5.338], [7.679, 3.494, 3.617], [6.897, 9.989, 2.88], [1.807, 2.731, 10.854], [9.95, 5.279, 0.529], [4.018, 5.938, 2.182], [0.695, 1.092, 5.321], [7.949, 4.338, 10.435], [1.725, 5.835, 7.227], [3.449, 4.745, 11.333], [4.681, 10.921, 9.705], [7.006, 7.765, 5.264], [10.832, 4.354, 3.448], [5.256, 10.309, 0.889], [0.834, 10.25, 8.41], [4.586, 3.47, 6.78], [6.404, 4.129, 8.445], [4.575, 5.951, 7.989], [0.017, 4.178, 8.525], [5.845, 1.159, 8.176], [2.089, 7.028, 0.856]], "Si": [[9.139, 6.469, 1.355], [0.984, 0.489, 8.907], [2.734, 5.589, 1.217], [4.813, 9.728, 10.814], [6.989, 6.185, 4.942], [0.265, 2.19, 6.418], [7.476, 3.944, 2.108], [5.367, 4.778, 7.312], [0.59, 3.592, 2.561], [7.883, 8.829, 6.129], [4.141, 3.111, 5.233], [1.414, 4.333, 7.816], [2.993, 3.57, 10.303], [6.908, 10.856, 4.249], [9.234, 3.913, 11.343], [1.988, 1.378, 4.307], [6.997, 2.404, 4.596], [2.176, 7.895, 10.84], [2.724, 8.243, 5.707], [11.327, 8.953, 9.145], [5.626, 9.295, 2.137]]}}, "run_times": ["melt and quench on the learned potential PET-MAD-S 1.6 (with VASP's single points, to correct its pressure), 6 runs (96 to 104 atoms): 3,668 to 3,880 s each on 4 vCPUs (Intel Xeon).", "r²SCAN+rVV10 relaxation in VASP, 6 runs (96 to 104 atoms): 260 to 604 s each on 16 vCPUs (AMD EPYC).", "r²SCAN response to a field in VASP, 4 runs (96 to 104 atoms): 1,061 to 1,315 s each on 16 vCPUs (AMD EPYC, Intel Xeon).", "r²SCAN+rVV10 force constants in VASP, 4 runs (96 to 104 atoms): 426 to 529 s each on 16 vCPUs (AMD EPYC, Intel Xeon).", "r²SCAN+rVV10 elastic constants in VASP, 6 runs (96 to 104 atoms): 527 to 1,003 s each on 16 vCPUs (AMD EPYC, Intel Xeon).", "HSE06 levels in VASP, 4 runs (96 to 104 atoms): 167 to 301 s each on 16 vCPUs (AMD EPYC, Intel Xeon).", "r²SCAN optical spectrum in VASP, 4 runs (96 to 104 atoms): 293 to 701 s each on 16 vCPUs (AMD EPYC, Intel Xeon)."]}